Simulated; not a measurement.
{"formula": "La3RhIr", "space_group": "C2/m", "property": "Mössbauer parameters", "of": {"nucleus": "193Ir"}, "method": {"name": "r²SCAN", "program": "dft", "known_error": "These runs use's own PAW data, which differ from the ground state's."}, "notes": ["Spin–orbit coupling is left out, which can move the gradients at and beside Ir. In our tests it moved some heavy elements' by next to nothing, and Bi's in Bi₂Se₃ by over half."], "values": {"sites": {"Ir": {"isomer_shift_mm_per_s": 3.4, "quadrupole_splitting_mm_per_s": -2.28, "Vzz_1e21_V_per_m2": -14.7, "asymmetry": 0.16, "Vzz_axis": "at 65° to its shortest bond (to La)"}}}, "structure": {"cell": {"a": 14.938, "b": 4.294, "c": 9.748, "beta": 106.36}, "sites": [["La", "4i", 0.0337, 0, 0.3004], ["La", "4i", 0.3035, 0, 0.3673], ["La", "4i", 0.3557, 0, 0.9924], ["Rh", "4i", 0.338, 0, 0.6856], ["Ir", "4i", 0.1628, 0, 0.8148]], "relaxed_in": "r²SCAN", "starting_structure": "a calculated one from the Alexandria database"}, "ground_state": {"method": "r²SCAN", "program": "dft", "energy_above_hull_meV_per_atom": 21, "magnetic_order": "none"}, "notes_on_the_results": {"notes": ["The parameters are for atoms at rest. Velocities are for the γ ray of 73 keV. The splitting has the sign of eQVzz, for the ground level's tabulated quadrupole moment Q of +751 mb (Stone, IAEA, INDC(NDS)-0833, 2021).", "By Löwdin's projections in the DFT code, Ir's d orbitals hold 8.14 electrons, and dxy + dx²−y² − (dxz + dyz)/2 − dz² is +0.01, with z along the axis of Vzz. These counts move charge from anions to cations, so they compare only between sites with like neighbours, and to about 0.03 electron. A positive imbalance makes Vzz more positive, but uneven p orbitals, which aren't counted, often outweigh it.", "The isomer shift is against Ir metal, from the density at the nucleus by a straight line that is fitted to the measured shifts of 7 sites. So few sites make the known error itself unsure, and five of them are complex ions, which we calculated in salts of our own choice."]}, "run_times": {"this_property": ["r²SCAN single point with electric field gradients (10 atoms, 1,536 k-points): 63 s on 16 vCPUs (Intel Xeon).", "r²SCAN single point with electric field gradients on a coarser k-mesh as a check (10 atoms, 768 k-points): 3.5 min on 4 vCPUs (Intel Xeon).", "r²SCAN single point (10 atoms, 375 k-points): 25 s on 16 vCPUs (AMD EPYC).", "Together these used 38 vCPU-minutes."]}}